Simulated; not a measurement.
{"fragment": "C2H5", "formula": "C2H5", "face": "IrSi(011)", "about": "Part of a network of reactions for the thermal atomic layer deposition of IrSi on itself. The slab was cut from the crystal at rev-vdW-DF2's lattice (a = 5.556, b = 3.295, c = 6.265 Å), and is 7.4 Å thick, with its lowest 50% of atoms held and Si outermost. In rev-vdW-DF2 it had the lowest surface energy, by only 1 to 3%, of 38 endings of 9 low-index faces that aren't polar, each in its smallest cell, at chemical potentials midway between those of the film's equilibria with its two neighbouring solids. In rev-vdW-DF2's tests of this slab with Cl, CO and an adatom, a finer k-mesh than the energies' moved an energy of adsorption by up to 0.03 eV (1.6%), and more held layers by 0.07 eV (4.1%), where the percentages are of those energies' mean size.", "method": "Plane-wave PAW DFT. rev-vdW-DF2 made the structures and vibrations, from starts that learned potentials proposed, and r²SCAN+rVV10, optB88-vdW and RPBE are single points on those structures. optB88-vdW is close kin to rev-vdW-DF2, so their agreement shows little, and RPBE has no dispersion, so it binds large fragments too weakly. A star marks what is adsorbed. Each fragment is alone in its cell on a clean face, where a film that grows is crowded and rough. Energies are electronic, with no zero-point energy unless they say so. The slab is Ir48Si48, with its lowest 48 atoms held, in a cell of 1.57 nm² by 25 Å, with a dipole correction. Its k-mesh is 2×2 shifted for structures and 2×2 shifted for energies, which are extrapolated from a Gaussian smearing of 0.2 eV. Each energy had a search for lower electronic states. rev-vdW-DF2's also tested for a magnet, and the other methods have spin only where it found one. Free molecules and solids were relaxed in rev-vdW-DF2 too, in cells and meshes of their own, and each method has one cutoff for them and the slab. Atoms count as bonded within 1.22 times the sum of their covalent radii plus 0.1 Å, and hollows of different stacking aren't told apart. Wavenumbers are with the slab held still, so by the reduced mass the stretch of a bond to one of its atoms is too low, by up to about half where that atom is much the lighter.", "search": "The learned potential PET-MAD relaxed 40 starts, which were made by docking it at random sites. It then tried 16 changes to the lowest. Another learned potential relaxed 96 more starts. DFT relaxed 5 of the proposed structures.", "known_errors": ["Against 9 binding energies of H, O and small molecules on Ru, Rh and Ir, derived from measurements, the mean absolute error was 0.33 eV (29% of the mean size) in rev-vdW-DF2, 0.49 (43%) in r²SCAN+rVV10, 0.33 (29%) in optB88-vdW and 0.29 (25%) in RPBE. In rev-vdW-DF2, all of them were too strong. RPBE's error is mostly that of NH₃ and two alkanes, which it binds too weakly or not at all. In rev-vdW-DF2, 7 differences between them of over 0.2 eV (0.61 on average) were 25% off, and 100% had the right sign. So rev-vdW-DF2 missed our pass mark (0.2 eV and 25%, with differences under 50% off and 85% right in sign). Trends between faces are barely tested. No measured case had a halogen, a precursor or a large ligand, or was on Mo or a compound.", "A random 75 early fragments were searched again, about three times as hard and from another seed. In rev-vdW-DF2 that found a state over 0.1 eV lower (3% of a mean formation energy) in 6 of them, by at most 0.8 eV. The larger ones among them had had about 50 to 65 starts on PET-MAD, where later ones have 112."], "first_starts_that_became_something_else_on_PET-MAD": {"C2H4* + H*": 1}, "formation_energy_eV": {"reaction": "2 CH4(g) → C2H5* + 1.5 H2(g)", "rev-vdW-DF2": 0.37, "r²SCAN+rVV10": 0.33, "optB88-vdW": 0.35, "RPBE": 0.99, "range": "0.66 eV, 129% of their mean size (0.04 eV without RPBE)", "signs": "agree"}, "in_rev-vdW-DF2": {"bonded": "C to 1 Si", "bonds_to_the_slab_Å": {"C1–Si(s)": [1.9]}, "own_bonds_Å": {"C1–H2": 1.1, "C1–H3": 1.1, "C1–C4": 1.53, "C4–H5": 1.1, "C4–H6": 1.1, "C4–H7": 1.1}, "bader_charge_e": -0.62, "bader_charges_e": {"C1": -0.65, "H2": 0.01, "H3": 0.01, "C4": 0.03, "H5": -0.0, "H6": -0.01, "H7": -0.0}, "work_function_eV": {"clean": 4.95, "with_it": 4.84}, "largest_move_of_a_slab_atom_Å": 0.24, "poses_and_their_eV_above_it_on_the_structures_mesh": [["C to 1 Si", 0.0], ["C to 1 Si", 0.02]], "structure_Å": "C1 0.00 0.00 2.12; H2 -0.89 -0.51 2.52; H3 -0.02 1.04 2.49; C4 1.28 -0.71 2.56; H5 1.37 -0.71 3.66; H6 2.18 -0.21 2.15; H7 1.31 -1.75 2.21; Si(s) -0.24 0.08 0.23"}, "run_times": ["a search for a fragment's poses with the learned potential PET-MAD (103 atoms): 224 s on 16 vCPUs (AMD EPYC).", "relaxations with a learned potential, and not DFT (103 atoms): 13 s on one shared H100.", "rev-vdW-DF2 relaxation of a slab, 6 runs (96 to 103 atoms): 55 to 479 s each on 16 vCPUs (AMD EPYC, Intel Xeon).", "rev-vdW-DF2 single point on a slab, with a search for lower electronic states, 3 runs (96 to 103 atoms): 29 to 266 s each on 16 vCPUs (AMD EPYC).", "r²SCAN+rVV10 single point on a slab, with a search for lower electronic states, 2 runs (96 to 103 atoms): 116 to 125 s each on 16 vCPUs (AMD EPYC).", "optB88-vdW single point on a slab, with a search for lower electronic states, 2 runs (96 to 103 atoms): 31 to 73 s each on 16 vCPUs (AMD EPYC).", "RPBE single point on a slab, with a search for lower electronic states, 2 runs (96 to 103 atoms): 21 to 35 s each on 16 vCPUs (AMD EPYC).", "rev-vdW-DF2 force constants of an adsorbate by finite differences in the DFT code, 2 runs (103 atoms): 341 to 1,500 s each on 16 vCPUs (AMD EPYC, Intel Xeon)."]}